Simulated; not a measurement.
{"formula": "NiAlON", "space_group": "P4/nmm", "property": "orbital make-up of the electronic states", "method": {"name": "r²SCAN, with Löwdin's projections of the states", "program": "our DFT code", "known_error": "In our tests on 61 crystals, our DFT code and VASP agreed within 0.05 eV on a centre and 1 point on a share nine times in ten, but another choice of orbitals often changes a share by 10 to 60% of itself, and typically moves a centre by 0.1 eV, or by 0.3 for an early metal's d and 0.7 for a metal's p."}, "notes": ["Our DFT code projects the states on free atoms' orbitals, made orthogonal by Löwdin's method, and our own script averages over energy, so counts and shares are approximate.", "A shell's centre is the mean energy of the middle 80% of its filled states, over all its element's atoms, and its marks are the means around their 10% and 90% points. Its count includes its share of the bonds, so a formally empty shell has one too.", "Energies are from the Fermi level, and states are counted down to −12 eV. A shell may have gaps between its marks, so its centre is a mean and needn't be a level. Weight in a distant band can pull a mark far out, and the centre too.", "Densities of states are of both spins, and are converged to about 5%, except beside narrow peaks and in dips. Those at the Fermi level are averaged over about 0.1 eV, so beside a steep edge they take in its tail.", "The rest of the states lies in shells that aren't named, such as most elements' outer s, or in no orbital, as between the atoms. Most metals' empty p shells aren't projected on, so their neighbours' counts and shares take in part of that weight."], "caution": "Some of these results are doubtful; see the notes after them.", "structure": {"origin_choice": 2, "cell": {"a": 3.656, "c": 6.091}, "sites": [["Ni", "2a", 0.75, 0.25, 0], ["Al", "2c", 0.25, 0.25, 0.3844], ["O", "2b", 0.75, 0.25, 0.5], ["N", "2c", 0.25, 0.25, 0.083]], "relaxed_in": "r²SCAN", "starting_structure": "a calculated one from the Open Quantum Materials Database"}, "values": {"filled_shells": {"Ni 3d": {"electrons_per_atom": 8.5, "centre_eV": -2.56, "lower_mark_eV": -6.2, "upper_mark_eV": -1.1}, "Al 3p": {"electrons_per_atom": 0.8, "centre_eV": -7.88, "lower_mark_eV": -10.3, "upper_mark_eV": -3.6}, "O 2p": {"electrons_per_atom": 5.1, "centre_eV": -7.93, "lower_mark_eV": -10.5, "upper_mark_eV": -6.0}, "N 2p": {"electrons_per_atom": 4.4, "centre_eV": -6.11, "lower_mark_eV": -8.1, "upper_mark_eV": -2.1}}, "states_at_the_fermi_level_per_eV_per_atom": 0.15, "mean_states_per_eV_per_atom_in_ranges_from_the_fermi_level": {"−1.5 to 0 eV": 0.42, "−0.3 to 0 eV": 0.16, "0 to 0.3 eV": 0.16, "0 to 1.5 eV": 0.34}, "shares_at_the_fermi_level_percent": {"Ni 3d": 52, "N 2p": 39, "Al 3p": 4, "the rest": 5}, "states_at_the_fermi_level_per_eV_per_atom_of_its_element": {"Ni 3d": 0.31, "Al 3p": 0.023, "O 2p": 0.001, "N 2p": 0.24}}, "ground_state": {"method": "r²SCAN", "program": "our DFT code", "energy_above_hull_meV_per_atom": 332, "magnetic_order": "none"}, "notes_on_the_results": {"notes": ["What a shell has below the lowest energy that is counted, as in the 2s bands of N, O and F, is left out, so its count can be short. That limit may run through a band here, so the marks and centres of Al 3p and O 2p may depend on it.", "Within 1.5 eV of the Fermi level the density of states, per eV and atom and averaged over about 0.1 eV, is highest (1.25) at −1.40 eV. It stays above half of that from −2.63 to −1.23 eV, which reaches beyond those 1.5 eV. Within 1.5 eV of the Fermi level it is lowest (0.038) at the upper end of that range.", "The remaining notes are on the crystal's structure and ground state.", "The ground state's bands, in r²SCAN, touch or overlap only slightly, and that functional can close a real gap."]}, "run_times": {"this_property": ["Our DFT code, r²SCAN single point with density of states (8 atoms, 600 k-points, 3,564-point k-mesh for the density of states): 25 s on 4 vCPUs (AMD EPYC)."]}}